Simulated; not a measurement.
{"formula": "TmRh4B4", "space_group": "P4_2/nmc", "property": "Bader charges", "method": {"name": "r²SCAN, with Bader's analysis of the density", "program": "our DFT code", "known_error": "In our tests on ten compounds of lanthanides with 4f in the core, our DFT code's charge on the lanthanide was 0.03 to 0.08 e higher than VASP's, and no other element's differed by more."}, "notes": ["A Bader charge is not an oxidation state: in a salt it's usually smaller, and in an alloy it also counts how the atoms share the space.", "Our own script averages the atoms' charges, and gives any maximum of the density on a bond between two like atoms of a non-metal or metalloid to those atoms.", "Electrons between the atoms, as in an electride, count as an atom's unless the density has a maximum there.", "The remaining notes are on the crystal's structure and ground state.", "Tm is calculated as trivalent, with its 4f electrons held in the core, so their moment and levels are left out. Its PAW file is pslibrary's, regenerated with an added f projector that was set by agreement with VASP."], "values": {"mean_charges_e": {"Tm": 1.81, "Rh": -0.35, "B": -0.11}, "mean_basin_volumes_Å3": {"Tm": 13.4, "Rh": 14.7, "B": 7.7}}, "structure": {"origin_choice": 2, "cell": {"a": 5.292, "c": 7.376}, "sites": [["Tm", "2a", 0.75, 0.25, 0.75], ["Rh", "8g", 0.25, 0.5015, 0.6035], ["B", "8g", 0.25, 0.0801, 0.8986]], "relaxed_in": "r²SCAN", "starting_structure": "a calculated one from the Materials Project"}, "ground_state": {"method": "r²SCAN", "program": "our DFT code", "energy_above_hull_meV_per_atom": 16, "magnetic_order_without_4f_moments": "none"}, "run_times": {"this_property": ["Our DFT code, r²SCAN single point with Bader charges (18 atoms, 490 k-points): 19 s on 16 vCPUs (AMD EPYC)."]}}